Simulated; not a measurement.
{"formula": "La2HfO5", "space_group": "C2/c", "property": "large polarons", "method": {"name": "r²SCAN, by Fröhlich's model and Feynman's solution of it, from the band masses, the Born charges and the vibrations at Γ", "program": "dft", "known_error": "In our tests on six simple semiconductors and halides, the electrons' coupling lay within 20% of the value that follows from measurements in five (listed by Devreese, arXiv:cond-mat/0004497) and was half of it in CuCl (whose measured phonon we took from memory), and holes, edges of d or f bands and compounds of Pb, Bi or Po weren't tested."}, "notes": ["Spin–orbit coupling is left out. Where an edge is made of the levels of Hf, other than s levels, it can change that carrier's mass severalfold, and the other values change with the mass.", "Masses are in electron masses, at the polar phonons' energy from each band edge, and α is the Fröhlich coupling. The model leaves out short-range forces, which can trap a carrier whatever its α.", "Here k is in the reciprocal vectors of the cell that is given.", "The remaining notes are on the crystal's structure and ground state.", "The gap in r²SCAN is typically 20 to 30% too narrow, by our tests."], "caution": "Some of these results are doubtful; see the notes after them.", "structure": {"cell": {"a": 11.718, "b": 5.624, "c": 7.889, "beta": 110.5}, "sites": [["La", "8f", 0.1712, 0.4739, 0.3325], ["Hf", "4a", 0, 0, 0], ["O", "4e", 0, 0.1319, 0.25], ["O", "8f", 0.1367, 0.2475, 0.0347], ["O", "8f", 0.1473, 0.2409, 0.6031]], "relaxed_in": "r²SCAN", "starting_structure": "a calculated one from the Alexandria database"}, "values": {"electron_frohlich_coupling": 2.61, "electron_polaron_binding_meV": 179, "electron_polaron_mass_m_e": 1.5, "hole_frohlich_coupling": null, "hole_polaron_binding_meV": null, "hole_polaron_mass_m_e": null, "mean_longitudinal_polar_phonon_meV": 66}, "ground_state": {"method": "r²SCAN", "program": "dft", "energy_above_hull_meV_per_atom": 49, "magnetic_order": "none"}, "notes_on_the_results": {"notes": ["ε∞ is 4.31 and ε₀ is 23.8, and 1/ε∞ − 1/ε₀, as a mean over directions, is 0.190. The longitudinal polar modes that screen most lie between 43 and 78 meV.", "Electrons, at Γ: the conductivity mass is 0.84, and α uses ⟨√m⟩² = 0.90. Summed over the polar modes, α is 2.61, and with a mean phonon of 66 meV the length √(ħ/2mω) is 8.0 Å. The polaron is bound by 179 meV, and its mass is 1.5. By direction and band, the masses run from about 0.53 to 1.6 or more, so one mass stands for them only roughly.", "Holes, at a point near k = (0.26, 0, 0.33): the conductivity mass is 2.4, and α uses ⟨√m⟩² = 3.0. Summed over the polar modes, α is 4.78, and with a mean phonon of 66 meV the length √(ħ/2mω) is 4.4 Å. The polaron is bound by 338 meV, and its mass is 14. With the band's anisotropy, the coupling is taken to add to the polaron's mass as α = 5.79 would in a round band. By direction and band, the masses run from about 1.3 to 9.5 or more, so one mass stands for them only roughly. The polaron's mass is unsure, since at so strong a coupling it rises steeply with any error in α, and the carrier may trap itself. None of these numbers for the holes counts as a value, since in r²SCAN another valley at a point near k = (0.99, 0, −0.39), or a flat stretch of the band, lies within 0.05 eV of their edge, and the model leaves that out.", "The remaining notes are on the crystal's structure and ground state.", "Another structure of this formula, one from the Materials Project in space group Pnma, lies 22 meV per atom below the crystal."]}, "run_times": {"this_property": ["r²SCAN DFPT Γ-point phonons, permittivity and Born charges with their ground state (16 atoms, 45 k-points, further k-points of its own for the field's response): 36 s on 16 vCPUs (AMD EPYC).", "r²SCAN single point with band energies, 2 runs (16 atoms, 45 k-points): 14 s (bands at 105 k-points) and 21 s (bands at 197 k-points) on 16 vCPUs (AMD EPYC).", "r²SCAN single point with band energies, 2 runs (16 atoms, 45 k-points): 12 s (bands at 1 k-point) and 14 s (bands at 10 k-points) on 4 vCPUs (AMD EPYC).", "Together these used 21 vCPU-minutes."]}}